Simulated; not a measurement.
{"what": "The passage of one Pd atom through monolayer 1H-MoS₂ with one Mo vacancy.", "series": ["Metals through monolayer 1H-MoS₂ with one Mo vacancy (the metal changes)", "Pd through openings in monolayer 1H-MoS₂ (the opening changes)", "Pd through sheets with one metal vacancy (the sheet changes)"], "method": "Plane-wave PAW DFT in our DFT code, with a smooth cutoff about 450 eV, Gaussian smearing of 0.01 eV, a dipole correction and a search for lower electronic states at each minimum and top. Structures, and every value that names no other method, are from r²SCAN+rVV10 on Γ alone, at its own lattice constant. The values of HSE06+rVV10, rev-vdW-DF2, RPBE are single points at those structures, and not their own minima or saddles. HSE06's rVV10 has our DFT code's own fitted damping. RPBE has no dispersion. Each value under energies includes the change that r²SCAN+rVV10 gave on a Γ-centred 3×3 k-mesh. The periodic cell is neutral, with one guest, and the sheet free-standing, with no substrate, metal film or field. Energies are static, with no zero-point or thermal terms, and with collinear spin and no spin–orbit coupling.", "search": "The learned potential PET-MAD-S 1.6 proposed the structures: it dropped the atom on up to ten spots of each face (or of one, where they're alike) and put it at 16 random places in the sheet, all within 2.4 Å of the defect's middle, and relaxed 6 ways through, of which 1 had its minima relaxed in DFT. The minima and tops given here were then relaxed in r²SCAN+rVV10, with every atom free and the cell fixed, the tops by a climbing elastic band. The atom was also dropped into the widest channel in r²SCAN+rVV10 itself. The path is the lowest over all those hops, which may be joined through copies by symmetry. Hops that looked far lower than the highest weren't climbed. No path was tried on which the atom stays behind in place of one of the sheet's, so a lower route may exist.", "lab_check": "The barriers are unchecked, as we found no measured one for a metal's passage through a known opening. Against related measurements, mostly on supported sheets or bulk crystals, r²SCAN+rVV10 missed two of our marks. Taking a top under the free atom's energy plus 0.3 eV as passable, it gave 4 of 5 reported outcomes (3 of them inferred with DFT's help), but not the only one that was blocked, Au at bilayer silica. For K on graphene it gave a binding 46% (0.46 eV) stronger, and a height just over 7% lower, than those on graphite, against marks of 25% and 7%. It met our marks on 6 bond lengths in graphene's holes (1.2% off on average; 4 are EXAFS fits of N-doped carbon powders) and on adatoms' sites and magnetism (5 of 6 right, but not Co's site).", "known_errors": "The search can miss a lower path or minimum. A second one, with other random starts and twice the effort, moved 5 of 58 random cases' barriers by over 0.1 eV: one down by 0.4 eV (53%), and four up by 8 to 14%. Another learned potential led DFT to a barrier over 0.1 eV lower in 2 of 27 (by 4 to 5%), and to such a deeper minimum in 1 of 28 (by 7% of its binding). Cells about twice as large moved 10 barriers by 0.05 eV on average (1.5% of their mean, but 45% of the smallest), and their binding energies by up to 7%, though the cases that depend most on the k-mesh weren't among them. In 4 cases VASP, on the same structures, differed by up to 0.02 eV in the barrier (at most 8%) and up to 0.13 eV in the binding energy (29% of that one).", "definitions": "A minimum counts if the guest has pulled none of the sheet's atoms from its place and lies within 3.2 Å of the defect's axis, or else only where no other was found. A landing is the lowest such one that an atom dropped from that side relaxed into, which can lie within the sheet, or at which the proposed paths stopped at over 2.1 Å from the middle on that side, if the way from there has the same top. A barrier is the path's top over that landing, so it leaves out the energy to get away again afterwards. The binding energy is the free atom's and the empty sheet's, less that of the deepest minimum that counts, which needn't lie on the path. A height is over the sheet's middle plane, as that lies about the atom. The solid metal is fcc Pd.", "empty_sheet": {"cell": "Mo26S54", "unstrained_lattice_constant_A": 3.172, "faces_are_alike": true, "widest_straight_channel_radius_to_the_nuclei_A": 1.92, "cell_moment_muB": {"r²SCAN+rVV10": 0.0, "HSE06+rVV10": 0.0, "rev-vdW-DF2": 0.0, "RPBE": 0.0}, "highest_filled_and_lowest_empty_level_from_the_upper_vacuum_eV": {"r²SCAN+rVV10": [-5.96, -5.46], "HSE06+rVV10": [-6.27, -5.38]}, "about": "This is the lowest form that was found from starts near the plain cut. One whose atoms have hopped to other sites could be lower.", "largest_move_as_the_opening_relaxed_A": 0.09}, "free_atom_moment_muB": {"r²SCAN+rVV10": 0.0, "HSE06+rVV10": 0.0, "rev-vdW-DF2": 0.0, "RPBE": 0.0}, "outcome": "A trap lies on the path, out of which the atom has to climb about 0.5 eV in r²SCAN+rVV10, more than the barrier from above. A negative barrier means that those single points put the top's structure under the landing's, so that they show no barrier at that structure. In r²SCAN+rVV10 the opening holds the atom 4.2 eV more tightly than the perfect sheet does, so getting away costs more than passing.", "energies": {"barrier_from_above_eV": {"r²SCAN+rVV10": 0.0, "HSE06+rVV10": -0.01, "rev-vdW-DF2": 0.0, "RPBE": 0.01}, "binding_energy_eV": {"r²SCAN+rVV10": 6.82, "HSE06+rVV10": 6.71, "rev-vdW-DF2": 6.16, "RPBE": 4.99}, "top_over_the_free_atom_eV": {"r²SCAN+rVV10": -6.28, "HSE06+rVV10": -6.02, "rev-vdW-DF2": -5.75, "RPBE": -4.66}, "top_over_the_deepest_minimum_eV": {"r²SCAN+rVV10": 0.54, "HSE06+rVV10": 0.69, "rev-vdW-DF2": 0.41, "RPBE": 0.34}, "deepest_minimum_over_the_solid_metal_eV": {"r²SCAN+rVV10": -2.38}, "top_over_the_solid_metal_eV": {"r²SCAN+rVV10": -1.84}, "deepest_minimum_over_an_adatom_on_the_perfect_sheet_eV": {"r²SCAN+rVV10": -4.17, "HSE06+rVV10": -4.55, "rev-vdW-DF2": -3.82, "RPBE": -3.47}, "top_over_an_adatom_on_the_perfect_sheet_eV": {"r²SCAN+rVV10": -3.63, "HSE06+rVV10": -3.86, "rev-vdW-DF2": -3.4, "RPBE": -3.13}}, "agreement": {"barrier_from_above": "The 4 functionals span 0.02 eV, and differ in sign.", "binding_energy": "The 4 functionals span 1.83 eV (27% of r²SCAN+rVV10's value), and agree on the sign.", "top_over_the_free_atom": "The 4 functionals span 1.62 eV (26% of r²SCAN+rVV10's value), and agree on the sign."}, "landing_from_above": {"height_A": 0.46, "nearest_neighbours_A": {"S": [2.29, 2.29, 2.29]}, "guest_hirshfeld_moment_muB": 0.0, "guest_bader_charge_e": 0.33, "largest_move_of_a_sheet_atom_A": 0.11, "cell_moment_muB": {"r²SCAN+rVV10": 0.0, "HSE06+rVV10": 0.0, "rev-vdW-DF2": 0.0, "RPBE": 0.0}, "highest_filled_and_lowest_empty_level_from_the_upper_vacuum_eV": {"r²SCAN+rVV10": [-5.49, -4.96], "HSE06+rVV10": [-5.76, -4.84]}}, "deepest_minimum": {"height_A": -0.18, "nearest_neighbours_A": {"S": [2.32, 2.32, 2.34, 2.34, 2.59], "Mo": [2.8, 2.8]}, "guest_hirshfeld_moment_muB": 0.0, "guest_bader_charge_e": 0.37, "largest_move_of_a_sheet_atom_A": 0.24, "cell_moment_muB": {"r²SCAN+rVV10": 0.0, "HSE06+rVV10": 0.0, "rev-vdW-DF2": 0.0, "RPBE": 0.0}, "highest_filled_and_lowest_empty_level_from_the_upper_vacuum_eV": {"r²SCAN+rVV10": [-5.65, -5.06], "HSE06+rVV10": [-5.99, -4.89]}}, "top_of_the_path": {"height_A": 0.42, "nearest_neighbours_A": {"S": [2.27, 2.28, 2.35], "Mo": [3.1, 3.1]}, "guest_hirshfeld_moment_muB": 0.0, "guest_bader_charge_e": 0.33, "largest_move_of_a_sheet_atom_A": 0.15, "cell_moment_muB": {"r²SCAN+rVV10": 0.0, "HSE06+rVV10": 0.0, "rev-vdW-DF2": 0.0, "RPBE": 0.0}, "highest_filled_and_lowest_empty_level_from_the_upper_vacuum_eV": {"r²SCAN+rVV10": [-5.38, -4.98], "HSE06+rVV10": [-5.69, -4.84]}, "energy_of_bending_the_sheet_alone_eV": 0.18}, "path": {"about": "From above to below, in r²SCAN+rVV10, without the finer mesh. Energies count from the landing from above, and the images' include the smearing's entropy.", "steps": [{"minimum_eV": 0.0, "height_A": 0.46, "nearest_neighbours_A": {"S": [2.29, 2.29, 2.29]}}, {"hop": "climbed", "top_eV": 0.01, "images_height_A": [0.46, 0.42, 0.11, -0.13, -0.46], "images_eV": [0.0, 0.01, -0.45, -0.44, 0.0], "images_cell_moment_muB": [0, 0, 0, 0, 0], "its_dips_relaxed": [{"minimum_eV": -0.54, "height_A": 0.18, "nearest_neighbours_A": {"S": [2.32, 2.32, 2.34, 2.34, 2.6], "Mo": [2.8, 2.8]}}]}, {"minimum_eV": 0.0, "height_A": -0.46, "nearest_neighbours_A": {"S": [2.29, 2.29, 2.29]}}], "crosses_this_far_from_the_axis_A": 0.6}, "structures": {"about": "Cartesian positions in Å, from r²SCAN+rVV10, of the guest and of 24 of the sheet's atoms about its way.", "cell": [[14.276, 8.242, 0.0], [-14.276, 8.242, 0.0], [0.0, 0.0, 17.0]], "empty": ["Mo 3.17 -0.05 0.00", "S -3.13 1.81 1.54", "S -3.13 1.81 -1.54", "S 1.66 -0.96 1.57", "S 1.66 -0.96 -1.57", "Mo -1.54 2.77 0.00", "S 0.00 1.92 1.57", "S 0.00 1.92 -1.57", "Mo 1.54 2.77 0.00", "S 3.13 1.81 1.55", "S 3.13 1.81 -1.55", "Mo -1.63 -2.72 0.00", "S 0.00 -3.61 1.55", "S 0.00 -3.61 -1.55", "Mo 1.63 -2.72 0.00", "S 3.20 -3.68 1.55", "S 3.20 -3.68 -1.55", "S -3.20 -3.68 1.55", "S -3.20 -3.68 -1.55", "S -4.79 -0.93 1.55", "S -4.79 -0.93 -1.55", "Mo -3.17 -0.05 0.00", "S -1.66 -0.96 1.57", "S -1.66 -0.96 -1.57"], "landing_from_above": ["Pd 0.00 0.00 0.45", "Mo 3.20 -0.04 -0.02", "S -3.15 1.82 1.54", "S -3.15 1.82 -1.55", "S 1.72 -0.99 1.60", "S 1.74 -1.01 -1.62", "Mo -1.56 2.79 -0.02", "S 0.00 1.98 1.60", "S 0.00 2.02 -1.62", "Mo 1.56 2.79 -0.02", "S 3.15 1.82 1.54", "S 3.15 1.82 -1.55", "Mo -1.63 -2.75 -0.02", "S 0.00 -3.64 1.54", "S 0.00 -3.63 -1.55", "Mo 1.63 -2.75 -0.02", "S 3.20 -3.69 1.55", "S 3.21 -3.69 -1.55", "S -3.20 -3.69 1.56", "S -3.21 -3.69 -1.55", "S -4.79 -0.93 1.56", "S -4.80 -0.93 -1.55", "Mo -3.20 -0.04 -0.02", "S -1.72 -0.99 1.61", "S -1.74 -1.01 -1.62"], "deepest_minimum": ["Pd 0.00 -0.54 -0.21", "Mo 3.25 0.01 -0.03", "S -3.19 1.81 1.59", "S -3.14 1.86 -1.51", "S 1.61 -0.92 1.44", "S 1.74 -0.99 -1.68", "Mo -1.58 2.79 0.11", "S 0.00 2.02 1.73", "S 0.00 1.78 -1.38", "Mo 1.58 2.79 0.11", "S 3.19 1.81 1.59", "S 3.14 1.86 -1.51", "Mo -1.66 -2.78 -0.08", "S 0.00 -3.64 1.47", "S 0.00 -3.68 -1.61", "Mo 1.66 -2.78 -0.08", "S 3.19 -3.68 1.53", "S 3.24 -3.71 -1.61", "S -3.19 -3.68 1.53", "S -3.24 -3.71 -1.61", "S -4.78 -0.94 1.55", "S -4.81 -0.92 -1.58", "Mo -3.25 0.01 -0.03", "S -1.61 -0.92 1.44", "S -1.74 -0.99 -1.68"], "top_of_the_path": ["Pd 0.00 -0.15 0.41", "Mo 3.19 -0.03 0.00", "S -3.14 1.83 1.53", "S -3.15 1.81 -1.56", "S 1.72 -1.00 1.63", "S 1.72 -1.01 -1.59", "Mo -1.56 2.80 -0.05", "S 0.00 1.92 1.52", "S 0.00 2.04 -1.66", "Mo 1.57 2.80 -0.05", "S 3.14 1.83 1.53", "S 3.15 1.81 -1.56", "Mo -1.64 -2.75 0.00", "S 0.00 -3.65 1.55", "S 0.00 -3.63 -1.54", "Mo 1.64 -2.75 0.00", "S 3.21 -3.69 1.57", "S 3.21 -3.69 -1.54", "S -3.21 -3.70 1.57", "S -3.21 -3.69 -1.54", "S -4.79 -0.92 1.56", "S -4.79 -0.93 -1.55", "Mo -3.19 -0.03 0.00", "S -1.72 -1.00 1.63", "S -1.72 -1.01 -1.59"]}, "run_times": ["relaxation with r²SCAN+rVV10 in our DFT code (3 atoms): 6 s on 8 vCPUs (AMD EPYC).", "starting structures, relaxed by the learned potential PET-MAD-S 1.6 (80 atoms): 63 s on 4 vCPUs (AMD EPYC).", "r²SCAN+rVV10 relaxations in our DFT code, with searches for lower electronic states, 27 runs (80 to 81 atoms): 99 to 829 s each on 16 vCPUs (AMD EPYC).", "a search for resting places and paths, by the learned potential PET-MAD-S 1.6 (81 atoms): 355 s on 8 vCPUs (AMD EPYC).", "r²SCAN+rVV10 climbing elastic band in our DFT code, with a search for lower electronic states at its top, 3 runs (81 atoms): 715 to 2,559 s each on 16 vCPUs (AMD EPYC, Intel Xeon).", "single points in our DFT code, with searches for lower electronic states, by r²SCAN+rVV10, rev-vdW-DF2, RPBE, 5 runs (1 to 81 atoms): 143 to 1,363 s each on 16 vCPUs (AMD EPYC, Intel Xeon).", "HSE06+rVV10 single point in our DFT code, started from r²SCAN+rVV10's, with searches for lower electronic states, 5 runs (1 to 81 atoms): 25 to 86 s each on one H200.", "single points in our DFT code, with searches for lower electronic states, by r²SCAN+rVV10 (80 atoms): 161 s on 16 vCPUs (AMD EPYC).", "r²SCAN+rVV10 relaxation of the solid metal in our DFT code (1 atoms): 8 s on 8 vCPUs (AMD EPYC)."]}